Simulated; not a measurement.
{"formula": "NpHBr5", "space_group": "C2/c", "property": "relaxed structure and formation energy", "method": {"name": "r²SCAN+rVV10", "program": "dft", "known_error": "On compounds of Pa to Cm in our tests, with or without rVV10, it missed over 50 measured formation enthalpies by 0.07 to 0.08 eV per atom and 147 volumes by 2.2% on average."}, "notes": ["A learned potential took the relaxation's first steps, and DFT finished it. No distortion of lower symmetry was looked for, except any that an order of spins or orbitals brings, so the crystal may be unstable against one.", "The values with spin–orbit coupling rest on a further run, with no atom moved and the spins started along c. All the others leave it out. With Pa to Cm we haven't tested the coupling's effect on the formation energy against measurement, and it can differ much between functionals and between programs.", "The hull is built from a list of measured and predicted phases of these elements, in the same method. Most of those were relaxed by a learned potential and then loosely by DFT, which in a few left the potential's cell as it was.", "In our tests the cohesive energies of Th to Cm missed by up to 1 eV per atom.", "A label such as Br1 counts that element's sites, in the structure's order.", "The formation energy is relative to α-Np, H₂ molecules and solid Br₂.", "Our list of phases has no other structure of this formula, so none was compared.", "A partly filled 5f shell has several states in r²SCAN, and a calculation can end in one that is up to 0.1 eV per atom above the lowest, with another gap and another ranking of the magnetic orders.", "The moments on neptunium are the spins alone, without the orbital moment, which opposes the spin and is usually as large or larger. The real moments on neptunium, and their order, may be quite different, or they may vanish.", "Neptunium has no stable isotope, so this crystal is radioactive.", "r²SCAN+rVV10 can choose the wrong magnetic order, or give one to a crystal that really has none."], "caution": "Some of these results are doubtful; see the notes after them.", "structure": {"cell": {"a": 7.159, "b": 13.198, "c": 9.533, "beta": 107.25}, "sites": [["Np", "4c", 0.25, 0.25, 0], ["H", "4e", 0, 0.149, 0.25], ["Br", "4e", 0, 0.65, 0.25], ["Br", "8f", 0.0596, 0.1422, 0.4365], ["Br", "8f", 0.2013, 0.4041, 0.1639]], "relaxed_in": "r²SCAN+rVV10", "before_relaxation": {"source": "a calculated one from the Alexandria database", "space_group": "C2/c", "cell": {"a": 7.738, "b": 13.967, "c": 9.667, "beta": 107.32}, "sites": [["Np", "4c", 0.25, 0.25, 0], ["H", "4e", 0, 0.1587, 0.25], ["Br", "4e", 0, 0.6642, 0.25], ["Br", "8f", 0.0394, 0.1509, 0.4337], ["Br", "8f", 0.2044, 0.3992, 0.1563]]}}, "values": {"formation_energy_eV_per_atom": -1.188, "energy_above_hull_meV_per_atom": 30, "cohesive_energy_eV_per_atom": 3.28, "band_gap_eV": 1.27, "gap_is_direct": true, "least_direct_gap_eV": 1.27, "density_g_per_cm3": 4.92, "volume_Å3_per_atom": 30.72, "magnetic_order": "ferromagnetic", "kind_of_order_is_decided_in_this_method": false, "net_moment_μB_per_formula_unit": 3.0, "formation_energy_with_spin_orbit_eV_per_atom": -1.181, "band_gap_with_spin_orbit_eV": 1.23, "dimensions_of_bonding": 2, "is_polar": false, "nearest_neighbours_Å": {"H–Br": 1.7, "Np–Br": 2.65}, "neighbours": {"Np": "6 Br (2 at 2.65 and 4 at 2.85 Å) [NpBr₆ octahedron, angles 86 to 94°]", "H": "2 Br at 1.70 Å (174° apart)", "Br1": "2 Np at 2.85 Å (125° apart)", "Br2": "1 H at 1.70 Å and 1 Np at 2.85 Å", "Br3": "1 Np at 2.65 Å"}, "lowest_mixture_of_other_formulas": [{"formula": "NpBr4", "space_group": "I4_1/a", "share_of_atoms": 0.714, "formation_energy_eV_per_atom": -1.599, "structure_is_by_analogy": true}, {"formula": "HBr", "space_group": "Cmc2_1", "share_of_atoms": 0.286, "formation_energy_eV_per_atom": -0.264, "structure_is_from": "the Materials Project"}], "energy_above_that_mixture_meV_per_atom": 30}, "notes_on_the_results": {"notes": ["Another state ties with parallel spins, which are shown by convention.", "Through its 6 Br, Np shares corners with 2 Np (Np–Br–Np 125°).", "The strongest bonds, judged by their lengths, form layers, and the shortest contact between those is Br–Br at 3.74 Å.", "The magnetic order is undecided, since the lowest states are too close to rank with confidence.", "The band gap is direct, at the zone-boundary point k = (0, 1, 0). Both edges of the gap belong to the majority spin. The conduction bands are as low at Γ, to within 0.01 eV. r²SCAN puts the filled 5f levels of neptunium too high and the empty ones too low, so the real gap may be much wider than r²SCAN's, as it was by 1.5 to 2 eV in our tests of three dioxides. Here k is in the reciprocal axes of the conventional cell."]}, "run_times": {"relaxation_and_ground_state": ["The learned potential PET-OMat, first guess at the structure, which DFT may not use (14 atoms): 9 s on 4 vCPUs (Intel Xeon).", "r²SCAN+rVV10 single point, 17 runs (spin-polarised): from 13 s (14 atoms, 18 k-points, light settings) to 1.7 min (56 atoms, 8 k-points, light settings) on 16 vCPUs, summing to 12 min.", "r²SCAN+rVV10 single point, 5 runs (14 atoms, light settings): from 58 s (18 k-points, spin-polarised) to 2.5 min (18 k-points) on 4 vCPUs (Intel Xeon), summing to 6.7 min.", "r²SCAN+rVV10 relaxation, 4 runs (spin-polarised): from 40 s (14 atoms, 24 k-points, 2 steps) to 3.0 min (14 atoms, 96 k-points, 2 steps) on 16 vCPUs, summing to 8.9 min.", "r²SCAN+rVV10 single point with band energies, 3 runs (14 atoms, spin-polarised): from 42 s (18 k-points, bands at 13 k-points) to 90 s (96 k-points, bands at 66 k-points) on 16 vCPUs (Intel Xeon), summing to 3.5 min.", "r²SCAN+rVV10+SOC single point with band energies (14 atoms, 18 k-points, bands at 13 k-points): 2.0 min on 16 vCPUs (AMD EPYC).", "Together these used 7.4 vCPU-hours."]}}